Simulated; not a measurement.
{"formula": "Gd3Ni8Al", "space_group": "P6_3/mmc", "property": "orbital make-up of the electronic states", "method": {"name": "r²SCAN, with Löwdin's projections of the states", "program": "our DFT code", "known_error": "In our tests on 61 crystals, our DFT code and VASP agreed within 0.05 eV on a centre and 1 point on a share nine times in ten, but another choice of orbitals often changes a share by 10 to 60% of itself, and typically moves a centre by 0.1 eV, or by 0.3 for an early metal's d and 0.7 for a metal's p."}, "notes": ["Our DFT code projects the states on free atoms' orbitals, made orthogonal by Löwdin's method, and our own script averages over energy, so counts and shares are approximate.", "A shell's centre is the mean energy of the middle 80% of its filled states, over all its element's atoms, and its marks are the means around their 10% and 90% points. Its count includes its share of the bonds, so a formally empty shell has one too.", "r²SCAN puts Gd's filled 4f states about 3 eV too high, and its empty ones too low.", "Energies are from the Fermi level, and states are counted down to −12 eV, or −17 for Gd 5d and Al 3p. A shell may have gaps between its marks, so its centre is a mean and needn't be a level. Weight in a distant band can pull a mark far out, and the centre too.", "Densities of states are of both spins, and are converged to about 5%, except beside narrow peaks and in dips. Those at the Fermi level are averaged over about 0.1 eV, so beside a steep edge they take in its tail.", "The rest of the states lies in shells that aren't named, such as most elements' outer s, or in no orbital, as between the atoms. Most metals' empty p shells aren't projected on, so their neighbours' counts and shares take in part of that weight.", "The d shell of Gd is wide enough to take in part of the neighbours' states, so its weight in the filled states and at the Fermi level can be too high.", "These states are calculated without spin–orbit coupling, which would split Gd 4f.", "The remaining notes are on the crystal's structure and ground state.", "r²SCAN can give a metal moments that are too large, or that the real one lacks, and can choose the wrong order."], "caution": "The crystal's structure or ground state is in some doubt; see the notes after the results.", "structure": {"cell": {"a": 5.047, "c": 15.99}, "sites": [["Gd", "2c", "1/3", "2/3", 0.25], ["Gd", "4f", "1/3", "2/3", 0.0461], ["Ni", "2b", 0, 0, 0.25], ["Ni", "2d", "1/3", "2/3", 0.75], ["Ni", "12k", 0.1685, 0.337, 0.6267], ["Al", "2a", 0, 0, 0]], "relaxed_in": "r²SCAN", "starting_structure": "a calculated one from the Open Quantum Materials Database"}, "values": {"filled_shells": {"Gd 5d": {"electrons_per_atom": 2.4, "centre_eV": -2.65, "lower_mark_eV": -5.1, "upper_mark_eV": -0.7}, "Gd 4f": {"electrons_per_atom": 7.1, "centre_eV": -4.83, "lower_mark_eV": -5.0, "upper_mark_eV": -4.7}, "Ni 3d": {"electrons_per_atom": 8.8, "centre_eV": -1.88, "lower_mark_eV": -3.2, "upper_mark_eV": -0.6}, "Al 3p": {"electrons_per_atom": 2.3, "centre_eV": -3.02, "lower_mark_eV": -5.5, "upper_mark_eV": -0.7}}, "states_at_the_fermi_level_per_eV_per_atom": 0.77, "mean_states_per_eV_per_atom_in_ranges_from_the_fermi_level": {"−1.5 to 0 eV": 1.71, "−0.3 to 0 eV": 0.93, "0 to 0.3 eV": 0.57, "0 to 1.5 eV": 0.65}, "shares_at_the_fermi_level_percent": {"Ni 3d": 73, "Gd 5d": 13, "Al 3p": 4, "Gd 4f": 1, "the rest": 10}, "states_at_the_fermi_level_per_eV_per_atom_of_its_element": {"Gd 5d": 0.39, "Gd 4f": 0.02, "Ni 3d": 0.84, "Al 3p": 0.33}}, "ground_state": {"method": "r²SCAN", "program": "our DFT code", "energy_above_hull_meV_per_atom": 49, "magnetic_order": "ferrimagnetic", "kind_of_order_is_decided_in_this_method": false}, "notes_on_the_results": {"notes": ["Within 1.5 eV of the Fermi level the density of states, per eV and atom and averaged over about 0.1 eV, is highest (2.53) at −1.30 eV. Within 1.5 eV of the Fermi level it is lowest (0.54) at +0.65 eV.", "The remaining notes are on the crystal's structure and ground state.", "The magnetic order is undecided, since the lowest states are too close to rank with confidence."]}, "run_times": {"this_property": ["Our DFT code, r²SCAN single point with density of states (24 atoms, 192 k-points, 1,125-point k-mesh for the density of states, spin-polarised): 2.7 min on 16 vCPUs (Intel Xeon)."]}}